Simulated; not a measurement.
{"formula": "NdPO4", "space_group": "P2_1/c", "property": "band gap under pressure", "method": {"name": "r²SCAN, from cells of slightly less and more volume with the shape and atoms relaxed, at 0 K", "program": "our DFT code", "known_error": "In our tests of r²SCAN on nine mostly stiff crystals without moments, the gap's dE/d ln V was on average 1.0 eV from the measured one and its dE/dP 7 meV per GPa, though a soft crystal's error per GPa can be many times that; none of those tests used our PAW files with 4f in the core."}, "notes": ["With 4f held in the core, the band edges are those of the other electrons, and the real crystal may have a 4f level between them.", "The remaining notes are on the crystal's structure and ground state.", "Nd is calculated as trivalent, with its 4f electrons held in the core, so their moment and levels are left out. Its PAW file is pslibrary's, regenerated with an added f projector that was set by agreement with VASP.", "The gap in r²SCAN is usually too narrow, but the 4f levels that are left out, above all Pr's and Tb's, can really lie inside a wide gap, and make the real one narrower still."], "caution": "The crystal's structure or ground state is in some doubt; see the notes after the results.", "structure": {"cell": {"a": 6.413, "b": 6.984, "c": 8.152, "beta": 126.19}, "sites": [["Nd", "4e", 0.183, 0.1575, 0.2822], ["P", "4e", 0.3097, 0.6622, 0.1969], ["O", "4e", 0.1179, 0.6674, 0.6185], ["O", "4e", 0.1913, 0.5051, 0.2506], ["O", "4e", 0.3359, 0.6044, 0.0275], ["O", "4e", 0.4132, 0.2122, 0.1248]], "relaxed_in": "r²SCAN", "starting_structure": "a measured one from the Crystallography Open Database"}, "values": {"gap_slope_with_pressure_meV_per_GPa": 33.0, "gap_slope_with_log_volume_eV": -4.1, "least_direct_gap_slope_with_log_volume_eV": -4.69, "hydrostatic_bulk_modulus_GPa": 124}, "measured": ["The measured bulk modulus is 127 GPa, on a polycrystal (quoted by Chong et al., RSC Advances, 2024).", "Crystals usually soften as they warm, so a modulus that is measured at room temperature tends to lie below the true one at 0 K.", "Measured: bulk modulus 127 GPa (polycrystal)."], "ground_state": {"method": "r²SCAN", "program": "our DFT code", "energy_above_hull_meV_per_atom": 0, "band_gap_eV": 6.34, "magnetic_order_without_4f_moments": "none"}, "notes_on_the_results": {"notes": ["With 2% less and more volume (steps of 0.02 in ln V), and the shape and atoms relaxed, the pressure changes by +2.61 and −2.36 GPa, which is a bulk modulus of 124 GPa. Each 1% of volume changes a by 0.25%, b by 0.34% and c by 0.24%, and the angles too.", "The r²SCAN gap changes by +83 meV when squeezed and by −81 meV when stretched, so dE/d ln V is −4.10 eV and dE/dP is 33.0 meV per GPa.", "The least direct gap changes by +96 meV when squeezed and by −91 meV when stretched, so its dE/d ln V is −4.69 eV and its dE/dP is 37.8 meV per GPa.", "The remaining notes are on the crystal's structure and ground state.", "Only estimates put some other structures of this formula higher, so one may still be lower. They rest partly on a stored DFT result in VASP's r²SCAN+D3, shifted by a fit to the scale of our DFT code's r²SCAN, and partly on a structure that a learned potential relaxed, and DFT didn't."]}, "run_times": {"this_property": ["Our DFT code, r²SCAN relaxation in a fixed cell, 9 runs (24 atoms, 126 k-points): from 20 s (3 steps) to 37 s (5 steps) on 16 vCPUs, summing to 4.5 min.", "Our DFT code, r²SCAN single point with band energies, 3 runs (24 atoms, 36 k-points): from 10 s to 11 s (both of those: bands at 60 k-points) on 16 vCPUs (AMD EPYC), summing to 31 s.", "Together these used 80 vCPU-minutes."]}}